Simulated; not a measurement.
{"formula": "Sr4ScMoO8", "space_group": "P2/m", "property": "electronic permittivity and Born charges", "method": {"name": "HSE06 perturbation theory, with the ions held, on the structure from r²SCAN+U (U = 2.7 eV on Mo), in its magnetic order", "program": "dft", "known_error": "In our tests of HSE06 on 15 magnetic insulators, beside four in which it gave no value or didn't finish, the electronic permittivity was typically 6% from the measured one, and no crystal's mean error was much over 10%, except in two compounds of Eu, whose values were 20 and 51% too high, but no tested crystal had a moment on a 4d or 5d metal."}, "notes": ["The indices and the reflectance, at normal incidence, hold well below the gap and above the vibrations, and the polarisability is by Clausius and Mossotti's relation. A single permittivity is a mean over directions, and the single index and the reflectance follow from the mean electronic permittivity. The principal indices are listed lowest first, and the birefringence is their spread.", "Tensors have x along a and y in the plane of a and b, and a Born tensor is that of the atom at its site's listed position, with a row for each direction of the field. An element's sites are numbered in the structure's order.", "The remaining notes are on the crystal's structure and ground state.", "The gap in r²SCAN+U may be too narrow, but a U on Mo or W can also open a gap in a crystal that is really a metal.", "r²SCAN+U can choose the wrong magnetic order, or give one to a crystal that really has none.", "A U can give moments to a compound with one d electron that really has none, as it does the metal SrVO₃, and VO₂, whose ions really pair.", "With a U, an order of the d orbitals can distort a crystal far more than it really does."], "caution": "Some of these results are doubtful; see the notes after them.", "structure": {"cell": {"a": 5.594, "b": 5.672, "c": 6.946, "beta": 113.46}, "sites": [["Sr", "2m", 0.3542, 0, 0.7046], ["Sr", "2n", 0.1491, 0.5, 0.2939], ["Sc", "1a", 0, 0, 0], ["Mo", "1e", 0.5, 0.5, 0], ["O", "2m", 0.1695, 0, 0.3297], ["O", "2n", 0.3419, 0.5, 0.6805], ["O", "4o", 0.2574, 0.2566, 0.9963]], "relaxed_in": "r²SCAN+U (U = 2.7 eV on Mo)", "starting_structure": "a guess, made by putting other elements into another crystal's structure, and relaxing or resizing it with learned potentials"}, "values": {"electronic_permittivity": 4.1, "refractive_index": 2.03, "principal_refractive_indices": [2.01, 2.026, 2.041], "birefringence": 0.031, "reflectance_below_the_gap": 0.115, "electronic_polarisability_Å3_per_formula_unit": 24.5, "electronic_permittivity_tensor": [[4.17, 0, -0.01], [0, 4.1, 0], [-0.01, 0, 4.04]], "born_charges_e": [{"site": "Sr1", "mean": 2.42, "tensor": [[2.16, 0, -0.02], [0, 2.44, 0], [-0.02, 0, 2.67]]}, {"site": "Sr2", "mean": 2.54, "tensor": [[2.63, 0, -0.01], [0, 2.2, 0], [-0.01, 0, 2.79]]}, {"site": "Sc", "mean": 4.59, "tensor": [[4.96, 0, -0.01], [0, 4.94, 0], [0.02, 0, 3.88]]}, {"site": "Mo", "mean": 6.37, "tensor": [[6.81, 0, 0.09], [0, 6.81, 0], [0.04, 0, 5.47]]}, {"site": "O1", "mean": -2.56, "tensor": [[-2.24, 0, 0], [0, -2.18, 0], [-0.01, 0, -3.28]]}, {"site": "O2", "mean": -2.45, "tensor": [[-1.68, 0, 0.05], [0, -1.83, 0], [0.02, 0, -3.84]]}, {"site": "O3", "mean": -2.72, "tensor": [[-3.38, -1.48, -0.03], [-1.47, -3.26, 0.04], [0, 0.03, -1.51]]}]}, "ground_state": {"method": "r²SCAN+U", "program": "dft", "energy_above_hull_meV_per_atom": 7, "magnetic_order": "antiferromagnetic", "kind_of_order_is_decided_in_this_method": false}, "notes_on_the_results": {"notes": ["Where the gap without exact exchange is narrow or closed, as it is here, HSE06's electronic permittivity can be far off.", "The structure's stability wasn't tested in HSE06. In r²SCAN+U a vibration at Γ is imaginary, at 324i cm⁻¹.", "The remaining notes are on the crystal's structure and ground state.", "The crystal's structure is within 0.1 Å of space group Cmmm.", "The crystal's relaxation began in space group Cmmm with 14 atoms in the primitive cell, and didn't keep that symmetry.", "The magnetic order is undecided, since the lowest states are too close to rank with confidence.", "The gap depends on the order: in r²SCAN+U and on the same k-points, another state, with a net moment of 1.0 μB per formula unit, has a gap that is 0.11 eV narrower."]}, "run_times": {"this_property": ["HSE06 single point (28 atoms, 18 k-points, spin-polarised): 5.8 min on 16 vCPUs (AMD EPYC).", "HSE06 DFPT permittivity and Born charges with their ground state (28 atoms, 18 k-points, further k-points of its own for the field's response, spin-polarised): 14 min on 32 vCPUs (AMD EPYC).", "Together these used 9.1 vCPU-hours."]}}